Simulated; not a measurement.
{"formula": "Ba2ScSnSe5", "space_group": "Cmc2_1", "property": "band gap", "method": {"name": "HSE06, without phonons or spin–orbit coupling, but for the values that name the coupling", "program": "dft", "known_error": "In our tests HSE06 closed several narrow gaps, of up to 0.3 eV, and an optical one of 0.75 eV. A zero can also be false where the real crystal has a lower symmetry."}, "notes": ["The calculation keeps the crystal's symmetry, so it could miss a gap that needs orbitals or charges to order, or atoms to pair."], "structure": {"cell": {"a": 4.282, "b": 18.288, "c": 13.31}, "sites": [["Ba", "4a", 0, 0.1148, 0], ["Ba", "4a", 0, 0.1402, 0.372], ["Sc", "4a", 0, 0.2111, 0.6608], ["Sn", "4a", 0, 0.4578, 0.2365], ["Se", "4a", 0, 0.0568, 0.6167], ["Se", "4a", 0, 0.2871, 0.0322], ["Se", "4a", 0, 0.3167, 0.3016], ["Se", "4a", 0, 0.3537, 0.6831], ["Se", "4a", 0, 0.4906, 0.9212]], "relaxed_in": "r²SCAN+rVV10", "starting_structure": "a calculated one from the Alexandria database"}, "values": {"band_gap_eV": 0.0, "band_gap_with_spin_orbit_eV": 0.0}, "ground_state": {"method": "r²SCAN+rVV10", "program": "dft", "energy_above_hull_meV_per_atom": 73, "band_gap_eV": 0.0, "band_gap_with_spin_orbit_eV": 0.0, "magnetic_order": "none"}, "notes_on_the_results": {"notes": ["When HSE06 is made self-consistent with spin–orbit coupling, there is still no gap."]}, "run_times": {"this_property": ["HSE06 single point with band energies (18 atoms, 40 k-points, bands at 8 k-points): 84 s on 32 vCPUs (Intel Xeon).", "r²SCAN+SOC single point with band energies (18 atoms, 81 k-points, with a search for the band edges over many further k-points): 3.0 min on 16 vCPUs (AMD EPYC).", "HSE06+SOC single point with band energies (18 atoms, 40 k-points, bands at 3 k-points): 28 min on 8 vCPUs (AMD EPYC).", "r²SCAN single point (18 atoms, 20 k-points): 24 s on 4 vCPUs (AMD EPYC).", "r²SCAN single point (18 atoms, 180 k-points): 28 s on 16 vCPUs (AMD EPYC).", "r²SCAN single point with band energies (18 atoms, 120 k-points, bands at 99 k-points): 71 s on 16 vCPUs (Intel Xeon).", "Together these used 5.7 vCPU-hours."]}}